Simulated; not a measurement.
{"formula": "Mg7(PO4)2(OH)8", "space_group": "P2_1/c", "property": "elastic stiffness", "method": {"name": "r²SCAN, from the stresses under strains of about 1% with the atoms relaxed, at 0 K", "program": "dft", "known_error": "In our tests of r²SCAN on semiconductors and insulators without moments, the bulk modulus was typically 6% from the measured one (167 crystals), and the shear modulus 4%, mostly too high (57)."}, "notes": ["The constants are the independent ones, in Voigt's notation, with x along a and y in the plane of a and b.", "The first three moduli are a polycrystal's, as Hill's means of Reuss's and Voigt's bounds, and they give the sound speeds and the Debye temperature. The hydrostatic bulk modulus is a single crystal's, in the limit of zero pressure. The minimum conductivity is Cahill's estimate of what vibrations alone would carry in the same solid fully disordered, at high temperature, and isn't the crystal's.", "An elastically stable crystal can still have unstable vibrations.", "The remaining notes are on the crystal's structure and ground state.", "The gap in r²SCAN is typically 20 to 30% too narrow, by our tests."], "structure": {"cell": {"a": 5.236, "b": 11.626, "c": 10.474, "beta": 113.9}, "sites": [["Mg", "2a", 0, 0, 0], ["Mg", "4e", 0.0494, 0.1767, 0.7888], ["Mg", "4e", 0.2514, 0.7091, 0.9957], ["Mg", "4e", 0.2547, 0.0695, 0.505], ["H", "4e", 0.2639, 0.2522, 0.6274], ["H", "4e", 0.2944, 0.5246, 0.8019], ["H", "4e", 0.3199, 0.1581, 0.3062], ["H", "4e", 0.3508, 0.6323, 0.6538], ["P", "4e", 0.3202, 0.5801, 0.2896], ["O", "4e", 0.1654, 0.6545, 0.5896], ["O", "4e", 0.1648, 0.1817, 0.6255], ["O", "4e", 0.1862, 0.5699, 0.1251], ["O", "4e", 0.2046, 0.0145, 0.8545], ["O", "4e", 0.2463, 0.6989, 0.3277], ["O", "4e", 0.3133, 0.5635, 0.8872], ["O", "4e", 0.3322, 0.1991, 0.3897], ["O", "4e", 0.3609, 0.0701, 0.1629]], "relaxed_in": "r²SCAN", "starting_structure": "a measured one from the Crystallography Open Database"}, "values": {"bulk_modulus_GPa": 89.7, "shear_modulus_GPa": 56.3, "young_modulus_GPa": 140, "poisson_ratio": 0.24, "elastically_stable": true, "elastic_constants_GPa": {"C11": 157, "C12": 60.9, "C13": 40.1, "C22": 197, "C23": 53.3, "C33": 167, "C44": 53.2, "C55": 48.9, "C66": 65.3, "C15": -8.6, "C25": -8.7, "C35": -19.3, "C46": -14.9}, "density_g_per_cm3": 2.83, "hydrostatic_bulk_modulus_GPa": 87.2, "bulk_modulus_bounds_GPa": [87.2, 92.2], "shear_modulus_bounds_GPa": [54.7, 57.9], "universal_anisotropy_index": 0.35, "bulk_over_shear_modulus": 1.59, "young_moduli_along_x_y_z_GPa": [134, 164, 143], "linear_compressibilities_along_x_y_z_per_TPa": [4.37, 2.65, 4.45], "longitudinal_sound_speed_km_per_s": 7.63, "transverse_sound_speed_km_per_s": 4.46, "mean_sound_speed_km_per_s": 4.95, "debye_temperature_K": 713, "minimum_lattice_thermal_conductivity_W_per_m_K": 2.2}, "ground_state": {"method": "r²SCAN", "program": "dft", "energy_above_hull_meV_per_atom": 0, "magnetic_order": "none"}, "run_times": {"this_property": ["r²SCAN relaxation in a fixed cell for the elastic constants, 9 runs (66 atoms, 36 k-points): from 19 s (2 steps) to 49 s (5 steps) on 16 vCPUs (AMD EPYC), summing to 5.4 min."]}}